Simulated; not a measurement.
{"formula": "AgCrMo2O8", "space_group": "P-3m1", "property": "effective masses", "method": {"name": "r²SCAN+U without spin–orbit coupling or phonons, as the bare bands' conductivity masses, averaged over each edge's carriers at 300 K", "program": "The DFT code and BoltzTraP2 26.3.1"}, "notes": ["A carrier's mass is the harmonic mean over directions.", "The distance to the next band is the least at one k-point, among the states within 0.1 eV of the edge.", "The masses are averaged over magnetic domains.", "The moments are held in their order, which a real crystal may have lost at 300 K. Another order, even of nearly the same energy, can halve or double a heavy mass.", "These masses can depend strongly on the U, and with the same U two codes differed by a quarter in one of our tests. Real carriers in such a crystal may hop as small polarons, which are left out.", "The remaining notes are on the crystal's structure and ground state.", "In our tests on oxides, the gap in r²SCAN with a U missed measured ones by 0.5 eV on average, and was about as often too wide as too narrow.", "r²SCAN+U can choose the wrong magnetic order, or give one to a crystal that really has none."], "caution": "Some of these results are doubtful; see the notes after them.", "structure": {"cell": {"a": 5.656, "c": 6.336}, "sites": [["Ag", "1a", 0, 0, 0], ["Cr", "1b", 0, 0, 0.5], ["Mo", "2d", "1/3", "2/3", 0.2264], ["O", "2d", "1/3", "2/3", 0.9555], ["O", "6i", 0.1604, 0.8396, 0.3151]], "relaxed_in": "r²SCAN+U (U = 1 eV on Cr and 2.7 eV on Mo)", "starting_structure": "a calculated one from the Alexandria database"}, "values": {"electron_mass_mₑ": 2.4, "electron_masses_by_direction_mₑ": {"in the ab plane": 1.6, "along c": 29}, "electron_density_of_states_mass_mₑ": 3.4, "effective_density_of_conduction_states_at_300_K_per_cm3": 1.5e+20, "distance_to_the_next_conduction_band_of_its_spin_eV": 0.0, "hole_mass_mₑ": 4.6, "hole_masses_by_direction_mₑ": {"in the ab plane": 5.9, "along c": 3.2}, "hole_density_of_states_mass_mₑ": 5.6, "effective_density_of_valence_states_at_300_K_per_cm3": 3.3e+20, "distance_to_the_next_valence_band_of_its_spin_eV": 0.01}, "ground_state": {"method": "r²SCAN+U", "program": "dft", "energy_above_hull_meV_per_atom": 27, "magnetic_order": "antiferromagnetic"}, "notes_on_the_results": {"notes": ["The magnetic cell is twice as large as the crystal's primitive cell. That folds the bands, so the next band can be the same one, brought from another wavevector."], "on_the_method": {"known_error": "We have no test on magnets or on bands as narrow as its holes', whose masses depend strongly on the functional and the U, and whose real carriers often hop as small polarons."}}, "run_times": {"this_property": ["r²SCAN+U single point with band energies, 5 runs (24 atoms, 144 k-points, spin-polarised): from 27 s (bands at 48 k-points) to 2.2 min (bands at 320 k-points) on 16 vCPUs (AMD EPYC), summing to 6.8 min.", "BoltzTraP2, band interpolation and Boltzmann transport (24 atoms, 20 bands, 555 irreducible k-points): 13 s on 4 vCPUs (AMD EPYC).", "Together these used 1.8 vCPU-hours."]}}